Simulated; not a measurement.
{"formula": "CuInTe2", "space_group": "I-42d", "property": "point defect", "of": {"defect": "Cu vacancy"}, "method": {"name": "HSE06 supercell at one k-point, with the atoms held where r²SCAN+rVV10 left them after a search in PBEsol, and corrected for its size", "program": "VASP 6.6.1, with our DFT code for the band gap and the permittivities, and pydefect 0.10.1 for the correction", "known_error": "This sort of defect wasn't checked systematically, but donors' levels deeper than 0.1 eV were 0.3 eV from measured ones on average, and anion vacancies' 0.5 eV."}, "notes": ["A shallow level's depth isn't the hybrid's own, since the model takes its mass and permittivity from the study in r²SCAN.", "The remaining notes are on the crystal's structure and ground state.", "The ground state's two gaps alone don't show whether spin–orbit coupling has inverted the bands.", "r²SCAN+rVV10 puts Cu's and Ag's filled d levels too high, so such a compound's gap is typically 0.6 to 1.1 eV too narrow, and can close.", "With spin–orbit coupling a gap in r²SCAN+rVV10 is usually too narrow, unless the bands are inverted, so it needn't be nearer the real one than the gap without."], "caution": "Some of these results are doubtful; see the notes after them.", "values": {"host_band_gap_eV": 1.02, "stable_charges": [0, -1], "transition_levels": [{"charges": "0/-1", "above_valence_band_eV": 0.04, "below_conduction_band_eV": 0.98, "kind": "shallow acceptor"}]}, "structure": {"cell": {"a": 6.197, "c": 12.416}, "sites": [["Cu", "4a", 0, 0, 0], ["In", "4b", 0, 0, 0.5], ["Te", "8d", 0.2157, 0.25, 0.125]], "relaxed_in": "r²SCAN+rVV10", "starting_structure": "a measured one from the Crystallography Open Database"}, "ground_state": {"method": "r²SCAN+rVV10", "program": "our DFT code", "energy_above_hull_meV_per_atom": 0, "magnetic_order": "none"}, "notes_on_the_results": {"notes": ["Charges from +1 to −1 were calculated, in a supercell of 48 atoms whose images lie 11.6 Å apart. There, at one mean-value k-point, away from Γ, VASP relaxed six defect structures with PBEsol, and then, with r²SCAN+rVV10, the best at each charge that the defect held. A relaxation stops, often at its first step in the second functional, once it is predicted to gain under 4 meV more in the first or 8 meV in the second, and that gain is counted. One that runs out of steps may have up to 50 meV left. The size correction (after Kumagai and Oba) uses a static permittivity of 12.0 to 12.4 by axis, from our DFT code's perturbation theory with r²SCAN. That functional gives this crystal a direct gap of only 0.48 eV, so the permittivity is a rough one, from a coarse k-mesh that avoids the points of high symmetry.", "VASP then ran HSE06 on two of the defect's structures and on the perfect cell, with the atoms held. Those are the states that were stable in r²SCAN or might become so, and the hybrid hasn't tested any other charge. The valence-band top is the perfect cell's highest level, moved by r²SCAN's step from its k-point to the true top, and the gap of 1.0 eV is HSE06's by our DFT code. These values leave out spin–orbit coupling, which narrows the ground state's gap by 0.18 eV.", "As the Fermi level rises through the gap, the defect's charge goes from 0 to −1. (0/−1) is shallow: no deeper state of its hole was found, and a hydrogen-like model with a calculated band mass of 0.42 free-electron masses binds it by roughly 0.039 eV. No positive state was found to be stable in the gap.", "Counting from the valence-band top, the study from r²SCAN+rVV10's energies, in the same gap, has (0/−1) shallow, about 0.039 eV from the valence-band top by a hydrogen-like model.", "At a charge of −1, its 4 nearest Te (at first 2.57 Å away) move about 0.15 Å inwards.", "In HSE06 some of the charge is in a band at a charge of 0, so that state is left out.", "These further numbers aren't settled. A state at a charge of 0 isn't counted, since some of the charge is in a band. If it is counted, then by HSE06's own states, at 0 and −1, (0/−1) lies 0.13 eV inside the valence band. The energy of so spread a hole depends on the cell. At its one k-point, the perfect crystal's highest filled level lies 0.35 eV below the valence-band top, and the hole gains up to 0.09 eV by exchange with itself."]}, "run_times": {"this_property": ["Our DFT code, r²SCAN single point, 2 runs (8 atoms): 7 s (36 k-points) and 10 s (144 k-points) on 4 vCPUs (AMD EPYC).", "Our DFT code, r²SCAN single point with band energies, 3 runs (8 atoms): from 9 s (75 k-points, bands at 4 k-points) to 18 s (5×5×5 k-mesh, bands at 61 k-points) on 4 vCPUs (AMD EPYC), summing to 38 s.", "Our DFT code, HSE06 single point with band energies (8 atoms, 75 k-points, bands at 1 k-point): 62 s on 16 vCPUs (AMD EPYC).", "Our DFT code, r²SCAN DFPT permittivity and Born charges with their ground state (8 atoms, 32 k-points): 6.4 min on 4 vCPUs (AMD EPYC).", "Our DFT code, r²SCAN DFPT Γ-point phonons with their ground state (8 atoms, 32 k-points): 18 min on 4 vCPUs (AMD EPYC).", "pydefect, finite-size charge corrections, 6 runs: 2 s each on 4 vCPUs (AMD EPYC), summing to 12 s.", "Its runs, timed or not, include those on the perfect crystal, and the semilocal search for the defect's structures."]}}